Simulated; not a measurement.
{"formula": "Mg3Pt5", "space_group": "Cmmm", "property": "relaxed structure and formation energy", "method": {"name": "r²SCAN", "program": "our DFT code", "known_error": "On alloys and other crystals with few anions or none in our tests, it missed measured formation enthalpies by 0.05 eV per atom and volumes by 1.5% on average. Its competing phases and elements may have used any of our builds. Put on one zero, their energies agreed within 0.13 meV per atom in nine of ten, but about one magnetic run in fifty ended in another state."}, "notes": ["A learned potential took the relaxation's first steps, and DFT finished it. No distortion of lower symmetry was looked for, except any that an order of spins or orbitals brings, so the crystal may be unstable against one.", "The values with spin–orbit coupling rest on a further run, with no atom moved. All the others leave it out. In our tests on six compounds, our DFT code and VASP differed by 0.01 eV per atom on average in the coupling's effect on the formation energy.", "The hull is built from a list of measured and predicted phases of these elements, in the same method. Most of those were relaxed by a learned potential and then loosely by DFT, which in a few left the potential's cell as it was.", "In our tests the cohesive energies of 22 transition metals missed by 0.4 eV per atom on average, and a compound carries its elements' errors in proportion.", "The states at the Fermi level are averaged over about 0.1 eV.", "A label such as Mg1 counts that element's sites, in the structure's order.", "The formation energy is relative to hcp Mg and fcc Pt."], "structure": {"cell": {"a": 7.599, "b": 7.963, "c": 4.056}, "sites": [["Mg", "2a", 0, 0, 0], ["Mg", "4j", 0, 0.2705, 0.5], ["Pt", "2b", 0.5, 0, 0], ["Pt", "4e", 0.25, 0.25, 0], ["Pt", "4h", 0.2331, 0, 0.5]], "relaxed_in": "r²SCAN", "before_relaxation": {"source": "a calculated one from the Alexandria database", "space_group": "Cmmm", "cell": {"a": 7.626, "b": 8.074, "c": 4.089}, "sites": [["Mg", "2a", 0, 0, 0], ["Mg", "4j", 0, 0.2707, 0.5], ["Pt", "2b", 0.5, 0, 0], ["Pt", "4e", 0.25, 0.25, 0], ["Pt", "4h", 0.2331, 0, 0.5]]}}, "values": {"formation_energy_eV_per_atom": -0.768, "energy_above_hull_meV_per_atom": 1, "cohesive_energy_eV_per_atom": 4.96, "band_gap_eV": 0.0, "states_at_fermi_level_per_eV_per_atom": 0.49, "unenhanced_sommerfeld_coefficient_mJ_per_K2_per_mol_of_atoms": 1.16, "density_g_per_cm3": 14.19, "volume_Å3_per_atom": 15.34, "magnetic_order": "none", "formation_energy_with_spin_orbit_eV_per_atom": -0.733, "band_gap_with_spin_orbit_eV": 0.0, "states_at_fermi_level_with_spin_orbit_per_eV_per_atom": 0.5, "dimensions_of_bonding": 3, "is_polar": false, "nearest_neighbours_Å": {"Mg–Pt": 2.69, "Pt–Pt": 2.75}, "neighbours": {"Mg1": "8 Pt (4 at 2.69 and 4 at 2.75 Å) and 4 Mg at 2.96 Å [cuboctahedron]", "Mg2": "10 Pt (4 at 2.73, 4 at 2.78 and 2 at 2.79 Å) and 2 Mg at 2.96 Å [cuboctahedron]", "Pt1": "4 Mg at 2.73 Å and 8 Pt (4 at 2.75 and 4 at 2.87 Å) [cuboctahedron]", "Pt2": "6 Pt (2 at 2.75 and 4 at 2.84 Å) and 6 Mg (2 at 2.75 and 4 at 2.78 Å) [cuboctahedron]", "Pt3": "6 Mg (2 at 2.69, 2 at 2.73 and 2 at 2.79 Å) and 6 Pt (4 at 2.84 and 2 at 2.87 Å) [cuboctahedron]"}, "lowest_mixture_of_other_formulas": [{"formula": "MgPt3", "space_group": "Pm-3m", "share_of_atoms": 0.5, "formation_energy_eV_per_atom": -0.625, "structure_is_from": "the Materials Project"}, {"formula": "MgPt", "space_group": "P4/mmm", "share_of_atoms": 0.5, "formation_energy_eV_per_atom": -0.912, "structure_is_by_analogy": true}], "energy_above_that_mixture_meV_per_atom": 1}, "notes_on_the_results": {"notes": ["Another structure of this formula, one built by analogy with a form of Mg₃Pd₅, in space group Pbam, lies 15 meV per atom above the crystal.", "The relaxed crystal is itself among the listed phases, one from Alexandria.", "No lower state came from starting with parallel spins."]}, "run_times": {"relaxation_and_ground_state": ["The learned potential PET-MAD, first guess at the structure, which DFT may not use (8 atoms): 14 s on 4 vCPUs (Intel Xeon).", "Our DFT code, r²SCAN single point, 5 runs (8 atoms): from 9 s (72 k-points, spin-polarised) to 19 s (800 k-points) on 4 vCPUs (AMD EPYC), summing to 64 s.", "Our DFT code, r²SCAN relaxation, 2 runs (8 atoms): 9 s (300 k-points, 6 steps) and 12 s (800 k-points, 4 steps) on 16 vCPUs (AMD EPYC).", "Our DFT code, r²SCAN single point with band energies (8 atoms, 360 k-points, bands at 297 k-points): 9 s on 16 vCPUs (AMD EPYC).", "Our DFT code, r²SCAN single point with density of states (8 atoms, 192 k-points, 1,536-point k-mesh for the density of states): 9 s on 16 vCPUs (AMD EPYC).", "Our DFT code, r²SCAN+SOC single point with density of states (8 atoms, 192 k-points, 1,536-point k-mesh for the density of states): 28 s on 16 vCPUs (AMD EPYC).", "Together these used 23 vCPU-minutes."]}}